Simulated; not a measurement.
{"material": "PbZrO₃/Ba₀.₅Sr₀.₅Zr₀.₂₅Sn₀.₇₅O₃ on Ba₀.₅Sr₀.₅Zr₀.₂₅Sn₀.₇₅O₃(001)", "family": "junctions of perovskite oxides", "design": {"substrate": "Ba0.5Sr0.5Zr0.25Sn0.75O3", "face": "001", "first": "PbZrO3", "second": "Ba0.5Sr0.5Zr0.25Sn0.75O3"}, "junction": "PbZrO₃/Ba₀.₅Sr₀.₅Zr₀.₂₅Sn₀.₇₅O₃ on Ba₀.₅Sr₀.₅Zr₀.₂₅Sn₀.₇₅O₃(001)", "structure": "perovskite", "substrate": "Ba₀.₅Sr₀.₅Zr₀.₂₅Sn₀.₇₅O₃", "face": "(001)", "method": {"program": "dft", "version": "0.2.0 for most permittivities and relaxations of superlattices", "settings": "PAW at 520 eV. Each layer is relaxed in r²SCAN as a strained bulk crystal. Its band edges are those of a dielectric-dependent hybrid, which is PBE0 with its share of exact exchange set once to the inverse of the layer's electronic permittivity in r²SCAN. r²SCAN adds the shifts from a finer k-mesh and from spin–orbit coupling. The potentials at the atoms of an r²SCAN superlattice line up the two layers, whose middles are held while the interfaces relax, and the barriers are the mean of its two interfaces'."}, "check_against_measurements": {"summary": "The barrier for holes was compared with five measured junctions (Schafranek et al., 2011; Treske et al., 2015; Baniecki et al., 2017; Kim et al., 2019; Hoffmann et al., 2026), which are too few for a verdict. Two of the five are photoemission values that their authors think 0.3 and 0.4 eV too small, and two more junctions were left out since laboratories disagree. Its mean error was 0.58 eV in a value, more than the measured values' mean size of 0.34 eV, and 0.43 eV in a change between two junctions, which beats predicting no change (0.73 eV) only through one of the five. Two barriers calculated as 1.1 eV were measured as 0.16 and 0.30 eV, and one calculated as −0.54 eV as 0.15 eV. HSE06, which hadn't been chosen beforehand, did better on the same five, with 0.37 eV in a value and 0.16 eV in a change. The barrier for electrons did worse than predicting no change, with a mean error of 1.2 eV on six junctions, whose values were derived from valence offsets and gaps, or from tunnelling fits that their authors call underestimates (Kim et al., 2017 and 2019; Cho et al., 2021). Alloys and the gaps are unchecked.", "properties": {"barrier for holes": {"bar": "missed, with too few cases, an error in a change of 0.43 eV, against a bar of 0.35 and 0.73 for predicting no change, and an error in a value of 0.58 eV, against a bar of 0.17", "least_change_taken_as_resolved": "0.75 eV"}}, "failed": {"barrier for electrons": "an error in a change of 0.83 eV, against a bar of 0.13 and 0.27 for predicting no change"}}, "warnings": "An alloy is one small ordered cell, the interfaces are undoped, and the atoms don't vibrate. Whether a layer could be grown, or would relax its strain, separate or take another structure, is untested. Each bulk layer keeps a centre of inversion, so a ferroelectric is calculated unpolarised. The superlattice's free planes can polarise. In five junctions with a titanate, barring their moves in the plane changed the r²SCAN line-up by up to 0.05 eV. Relaxed in the DFT code's r²SCAN, eleven alloys' lattice constants lay from 0.1% below to 0.8% above the interpolated ones, so an alloy's strains can be out by that much. Two B cations in equal amounts are in rock-salt order, whose gap may be far from a random alloy's. The layers share an AO plane at one interface and a BO₂ plane at the other, and the barriers are the mean of the two. Those planes leave no charge even where the cations' valences differ, so any electron gas is left out.", "definitions": "The barrier for electrons is the second layer's conduction edge less the first's, and that for holes is the first's valence edge less the second's. Of the four methods, the last is the result, and the only one that the check against measurements speaks of. The substrate only sets the lattice in the plane. Strain is positive under tension, against a lattice that in an alloy is interpolated linearly between calculated ones.", "barriers_from_the_first_layer_into_the_second_eV": {"r²SCAN": {"electrons": -0.516, "holes": 0.661}, "HSE06": {"electrons": -0.491, "holes": 1.011}, "dielectric-dependent hybrid": {"electrons": -0.295, "holes": 1.352}, "that hybrid with spin–orbit coupling": {"electrons": 0.099, "holes": 1.344}}, "calculated_alignment": "between straddling and staggered, as one barrier is under 0.1 eV", "layers": [{"material": "PbZrO₃", "is_an_ordered_model_of_an_alloy": false, "strains_along_the_cell_vectors_in_the_plane_percent": [-0.67, -0.67], "principal_strains_in_the_plane_percent": [-0.67, -0.67], "strain_along_the_growth_percent": 0.58, "mean_bonds_A": {"Zr–O": 2.104}, "mean_B_O_B_angles_degrees": {"in the plane": 156.3, "across the plane": 158.6}, "electronic_permittivity_r2scan": 5.93, "share_of_exact_exchange": 0.169, "orbitals_of_the_edges_r2scan": {"valence": {"O 2p": 0.764, "Pb 6s": 0.229}, "conduction": {"O 2s": 0.146, "O 2p": 0.093, "Zr 4s": 0.011, "Zr 5s": 0.014, "Zr 4d": 0.056, "Pb 6p": 0.678}}, "gap_eV": {"r²SCAN": 3.261, "HSE06": 3.839, "dielectric-dependent hybrid": 3.964, "that hybrid with spin–orbit coupling": 3.583}, "structure_before_relaxing_A": {"symbols": ["O", "O", "O", "O", "O", "O", "O", "O", "O", "O", "O", "O", "Zr", "Zr", "Zr", "Zr", "Pb", "Pb", "Pb", "Pb"], "cell": [[5.807, 0.0, 0.0], [0.0, 5.807, 0.0], [0.0, 0.0, 8.300268]], "positions": [[1.306575, 1.596925, -0.207519], [4.210075, 1.306575, 0.207519], [1.596925, 4.500425, -0.207519], [4.500425, 4.210075, 0.207519], [0.290333, 0.0, 2.075067], [2.613167, 2.9035, 2.075067], [1.306575, 1.596925, 4.357653], [4.210075, 1.306575, 3.942615], [1.596925, 4.500425, 4.357653], [4.500425, 4.210075, 3.942615], [-0.290333, 0.0, 6.225201], [3.193833, 2.9035, 6.225201], [0.0, 0.0, 0.0], [2.9035, 2.9035, 0.0], [0.0, 0.0, 4.150134], [2.9035, 2.9035, 4.150134], [2.9035, 0.0, 2.075067], [0.0, 2.9035, 2.075067], [2.9035, 0.0, 6.225201], [0.0, 2.9035, 6.225201]]}, "structure_after_relaxing_A": {"symbols": ["O", "O", "O", "O", "O", "O", "O", "O", "O", "O", "O", "O", "Zr", "Zr", "Zr", "Zr", "Pb", "Pb", "Pb", "Pb"], "cell": [[5.807, 0.0, 0.0], [0.0, 5.807, 0.0], [0.0, 0.0, 8.315199]], "positions": [[1.223384, 1.678254, 8.029865], [4.126884, 1.225246, 0.285334], [1.680116, 4.581754, 8.029865], [4.583616, 4.128746, 0.285334], [0.389604, 0.052819, 2.0788], [2.513896, 2.956319, 2.0788], [1.223384, 1.678254, 4.442934], [4.126884, 1.225246, 3.872265], [1.680116, 4.581754, 4.442934], [4.583616, 4.128746, 3.872265], [5.417396, -0.052819, 6.236399], [3.293104, 2.850681, 6.236399], [0.0, 0.0, -0.0], [2.9035, 2.9035, -0.0], [0.0, 0.0, 4.1576], [2.9035, 2.9035, 4.1576], [2.920094, -0.091312, 2.0788], [-0.016594, 2.812188, 2.0788], [2.886906, 0.091312, 6.236399], [0.016594, 2.994812, 6.236399]]}}, {"material": "Ba₀.₅Sr₀.₅Zr₀.₂₅Sn₀.₇₅O₃", "is_an_ordered_model_of_an_alloy": true, "strains_along_the_cell_vectors_in_the_plane_percent": [0.0, 0.0], "principal_strains_in_the_plane_percent": [0.0, 0.0], "strain_along_the_growth_percent": -0.04, "mean_bonds_A": {"Zr–O": 2.082, "Sn–O": 2.06}, "mean_B_O_B_angles_degrees": {"in the plane": 169.0, "across the plane": 165.3}, "electronic_permittivity_r2scan": 4.12, "share_of_exact_exchange": 0.242, "orbitals_of_the_edges_r2scan": {"valence": {"O 2p": 0.993, "Ba 5p": 0.005}, "conduction": {"O 2s": 0.221, "O 2p": 0.191, "Zr 5s": 0.027, "Zr 4d": 0.009, "Sn 5s": 0.458, "Ba 5s": 0.006, "Ba 6s": 0.042, "Sr 5s": 0.038}}, "gap_eV": {"r²SCAN": 3.405, "HSE06": 4.359, "dielectric-dependent hybrid": 5.021, "that hybrid with spin–orbit coupling": 5.026}, "structure_before_relaxing_A": {"symbols": ["O", "O", "O", "O", "O", "O", "O", "O", "O", "O", "O", "O", "Zr", "Sn", "Sn", "Sn", "Ba", "Sr", "Ba", "Sr"], "cell": [[5.807, 0.0, 0.0], [0.0, 5.807, 0.0], [0.0, 0.0, 8.212]], "positions": [[1.306575, 1.596925, -0.205308], [4.210075, 1.306575, 0.205308], [1.596925, 4.500425, -0.205308], [4.500425, 4.210075, 0.205308], [0.290338, 0.0, 2.053], [2.613162, 2.9035, 2.053], [1.306575, 1.596925, 4.311308], [4.210075, 1.306575, 3.900692], [1.596925, 4.500425, 4.311308], [4.500425, 4.210075, 3.900692], [-0.290338, 0.0, 6.159], [3.193838, 2.9035, 6.159], [0.0, 0.0, 0.0], [2.9035, 2.9035, 0.0], [0.0, 0.0, 4.106], [2.9035, 2.9035, 4.106], [2.9035, 0.0, 2.053], [0.0, 2.9035, 2.053], [2.9035, 0.0, 6.159], [0.0, 2.9035, 6.159]]}, "structure_after_relaxing_A": {"symbols": ["O", "O", "O", "O", "O", "O", "O", "O", "O", "O", "O", "O", "Zr", "Sn", "Sn", "Sn", "Ba", "Sr", "Ba", "Sr"], "cell": [[5.807, 0.0, 0.0], [0.0, 5.807, 0.0], [-0.003345, -0.00061, 8.208618]], "positions": [[1.366813, 1.5568, 7.979773], [4.287145, 1.405503, 0.11], [1.51651, 4.400888, 8.098618], [4.436842, 4.249591, 0.228844], [0.193161, 0.112289, 2.075177], [2.604691, 2.832621, 2.064009], [1.381655, 1.5231, 4.349368], [4.339463, 1.440434, 3.97789], [1.464193, 4.365957, 4.230727], [4.422, 4.283291, 3.85925], [5.610494, -0.112899, 6.13344], [3.198964, 2.973769, 6.144608], [0.0, -0.0, -0.0], [2.9035, 2.9035, 0.0], [-0.001672, -0.000305, 4.104309], [2.901828, 2.903195, 4.104309], [2.914123, -0.023805, 2.067629], [-0.001252, 2.860841, 2.086285], [2.889532, 0.023195, 6.140988], [-0.002092, 2.94555, 6.122333]]}}], "superlattice": {"thicknesses_A": {"Ba₀.₅Sr₀.₅Zr₀.₂₅Sn₀.₇₅O₃": 22.6, "PbZrO₃": 27.0}, "atoms_held": [1, 3, 6, 8, 11, 14, 17, 20, 23, 26, 29, 31, 34, 36, 39, 42, 45, 48, 51, 53, 56, 59, 63, 66, 70, 73, 76, 79, 82, 85, 89, 92, 95, 98, 102, 105, 108, 111, 115, 118], "structure_before_relaxing_A": {"symbols": ["O", "O", "O", "O", "O", "O", "O", "O", "O", "O", "O", "O", "O", "O", "O", "O", "O", "O", "O", "O", "O", "O", "O", "O", "O", "O", "O", "O", "O", "O", "O", "O", "O", "Zr", "Zr", "Zr", "Sn", "Sn", "Sn", "Sn", "Sn", "Sn", "Sn", "Sn", "Ba", "Ba", "Ba", "Sr", "Sr", "Sr", "Ba", "Ba", "Sr", "Sr", "Sr", "O", "O", "O", "O", "O", "O", "O", "O", "O", "O", "O", "O", "O", "O", "O", "O", "O", "O", "O", "O", "O", "O", "O", "O", "O", "O", "O", "O", "O", "O", "O", "O", "O", "O", "O", "O", "O", "O", "O", "Zr", "Zr", "Zr", "Zr", "Zr", "Zr", "Zr", "Zr", "Zr", "Zr", "Zr", "Zr", "Zr", "Pb", "Pb", "Pb", "Pb", "Pb", "Pb", "Pb", "Pb", "Pb", "Pb", "Pb", "Pb", "Pb"], "cell": [[5.807, 0.0, 0.0], [0.0, 5.807, 0.0], [-0.009199, -0.001678, 49.598096]], "positions": [[1.360959, 1.555732, 49.369252], [1.366813, 1.5568, 7.979773], [1.363468, 1.55619, 16.188391], [4.2838, 1.404893, 8.318618], [4.280455, 1.404283, 16.527236], [1.510656, 4.39982, 49.488096], [1.51651, 4.400888, 8.098618], [1.513165, 4.400278, 16.307236], [4.433497, 4.248981, 8.437462], [4.430152, 4.248371, 16.64608], [0.193161, 0.112289, 2.075177], [0.189816, 0.111679, 10.283795], [0.186471, 0.111069, 18.492413], [2.604691, 2.832621, 2.064009], [2.601346, 2.832011, 10.272627], [2.598001, 2.831401, 18.481245], [1.381655, 1.5231, 4.349368], [1.37831, 1.52249, 12.557986], [1.374965, 1.52188, 20.766604], [4.339463, 1.440434, 3.97789], [4.336118, 1.439824, 12.186508], [4.332773, 1.439214, 20.395126], [1.464193, 4.365957, 4.230727], [1.460848, 4.365347, 12.439345], [1.457503, 4.364737, 20.647963], [4.422, 4.283291, 3.85925], [4.418655, 4.282681, 12.067868], [4.41531, 4.282071, 20.276486], [5.610494, 5.694101, 6.13344], [5.607149, 5.693491, 14.342058], [3.198964, 2.973769, 6.144608], [3.195619, 2.973159, 14.353226], [3.192274, 2.972549, 22.561844], [-0.0, -0.0, 0.0], [5.803655, 5.80639, 8.208618], [5.80031, 5.80578, 16.417236], [2.900155, 2.90289, 8.208618], [2.89681, 2.90228, 16.417236], [5.805328, 5.806695, 4.104309], [5.801983, 5.806085, 12.312927], [5.798638, 5.805475, 20.521545], [2.901828, 2.903195, 4.104309], [2.898483, 2.902585, 12.312927], [2.895138, 2.901975, 20.521545], [2.914123, 5.783195, 2.067629], [2.910778, 5.782585, 10.276247], [2.907433, 5.781975, 18.484865], [5.805748, 2.860841, 2.086285], [5.802403, 2.860231, 10.294903], [5.799058, 2.859621, 18.503521], [2.889532, 0.023195, 6.140988], [2.886187, 0.022585, 14.349606], [5.804908, 2.94555, 6.122333], [5.801563, 2.94494, 14.330951], [5.798218, 2.94433, 22.539569], [1.214185, 1.676576, 24.367165], [1.214185, 1.676577, 32.682364], [1.214185, 1.676576, 40.997563], [4.117685, 1.223568, 24.937833], [4.117685, 1.223568, 33.253032], [4.117685, 1.223568, 41.568231], [4.126884, 1.225246, 0.285334], [1.670917, 4.580076, 24.367165], [1.670917, 4.580076, 32.682364], [1.670917, 4.580076, 40.997563], [4.574417, 4.127068, 24.937833], [4.574417, 4.127068, 33.253032], [4.574417, 4.127068, 41.568231], [4.583616, 4.128746, 0.285334], [0.380405, 0.051142, 26.731299], [0.380405, 0.051142, 35.046498], [0.380405, 0.051142, 43.361697], [2.504697, 2.954641, 26.731299], [2.504697, 2.954641, 35.046498], [2.504697, 2.954641, 43.361697], [1.214185, 1.676576, 29.095433], [1.214185, 1.676577, 37.410632], [1.214185, 1.676576, 45.725831], [4.117685, 1.223568, 28.524764], [4.117685, 1.223568, 36.839963], [4.117685, 1.223568, 45.155162], [1.670917, 4.580076, 29.095433], [1.670917, 4.580076, 37.410632], [1.670917, 4.580076, 45.725831], [4.574417, 4.127068, 28.524764], [4.574417, 4.127068, 36.839963], [4.574417, 4.127068, 45.155162], [5.408197, 5.752504, 22.573699], [5.408197, 5.752504, 30.888898], [5.408197, 5.752504, 39.204097], [5.408197, 5.752504, 47.519296], [3.283905, 2.849003, 30.888898], [3.283905, 2.849003, 39.204097], [3.283905, 2.849003, 47.519296], [5.797801, 5.805323, 24.652499], [5.797801, 5.805323, 32.967698], [5.797801, 5.805323, 41.282897], [2.894301, 2.901822, 24.652499], [2.894301, 2.901822, 32.967698], [2.894301, 2.901822, 41.282897], [2.9035, 2.9035, -0.0], [5.797801, 5.805323, 28.810099], [5.797801, 5.805323, 37.125298], [5.797801, 5.805323, 45.440497], [2.894301, 2.901822, 28.810099], [2.894301, 2.901822, 37.125298], [2.894301, 2.901822, 45.440497], [2.910895, 5.714011, 26.731299], [2.910895, 5.714011, 35.046498], [2.910895, 5.714011, 43.361697], [5.781207, 2.81051, 26.731299], [5.781207, 2.81051, 35.046498], [5.781207, 2.81051, 43.361697], [2.877707, 0.089635, 22.573699], [2.877707, 0.089635, 30.888898], [2.877707, 0.089635, 39.204097], [2.877707, 0.089635, 47.519296], [0.007395, 2.993134, 30.888898], [0.007395, 2.993134, 39.204097], [0.007395, 2.993134, 47.519296]]}, "structure_after_relaxing_A": {"symbols": ["O", "O", "O", "O", "O", "O", "O", "O", "O", "O", "O", "O", "O", "O", "O", "O", "O", "O", "O", "O", "O", "O", "O", "O", "O", "O", "O", "O", "O", "O", "O", "O", "O", "Zr", "Zr", "Zr", "Sn", "Sn", "Sn", "Sn", "Sn", "Sn", "Sn", "Sn", "Ba", "Ba", "Ba", "Sr", "Sr", "Sr", "Ba", "Ba", "Sr", "Sr", "Sr", "O", "O", "O", "O", "O", "O", "O", "O", "O", "O", "O", "O", "O", "O", "O", "O", "O", "O", "O", "O", "O", "O", "O", "O", "O", "O", "O", "O", "O", "O", "O", "O", "O", "O", "O", "O", "O", "O", "O", "Zr", "Zr", "Zr", "Zr", "Zr", "Zr", "Zr", "Zr", "Zr", "Zr", "Zr", "Zr", "Zr", "Pb", "Pb", "Pb", "Pb", "Pb", "Pb", "Pb", "Pb", "Pb", "Pb", "Pb", "Pb", "Pb"], "cell": [[5.807, 0.0, 0.0], [0.0, 5.807, 0.0], [-0.009199, -0.001678, 49.598096]], "positions": [[1.216224, 1.704533, 49.44656], [1.366813, 1.5568, 7.979773], [1.372571, 1.545215, 16.19313], [4.2838, 1.404893, 8.318618], [4.294059, 1.422658, 16.556228], [1.689992, 4.617328, 49.413783], [1.51651, 4.400888, 8.098618], [1.495513, 4.385394, 16.285795], [4.433497, 4.248981, 8.437462], [4.411719, 4.264165, 16.64539], [0.200423, 0.101463, 2.078406], [0.189816, 0.111679, 10.283795], [0.219591, 0.084819, 18.49969], [2.63042, 2.884491, 2.080281], [2.601346, 2.832011, 10.272627], [2.56212, 2.872617, 18.491878], [1.423585, 1.483949, 4.342627], [1.37831, 1.52249, 12.557986], [1.354356, 1.564764, 20.783476], [4.384369, 1.486546, 3.980437], [4.336118, 1.439824, 12.186508], [4.343042, 1.449321, 20.321271], [1.41665, 4.320634, 4.257706], [1.460848, 4.365347, 12.439345], [1.539715, 4.447376, 20.761558], [4.383599, 4.326892, 3.893158], [4.418655, 4.282681, 12.067868], [4.477645, 4.249213, 20.242541], [5.611545, 5.715405, 6.138705], [5.607149, 5.693491, 14.342058], [3.200375, 2.967743, 6.152435], [3.195619, 2.973159, 14.353226], [3.228566, 3.046233, 22.551322], [-0.009034, 0.027383, -0.011539], [5.803655, 5.80639, 8.208618], [5.802953, 5.800797, 16.423726], [2.900155, 2.90289, 8.208618], [2.891272, 2.904402, 16.420969], [5.807544, 5.80583, 4.109426], [5.801983, 5.806085, 12.312927], [5.794801, 5.824115, 20.538264], [2.903096, 2.907456, 4.119836], [2.898483, 2.902585, 12.312927], [2.913253, 2.89529, 20.526526], [2.91933, 5.784944, 2.088368], [2.910778, 5.782585, 10.276247], [2.913336, 5.778001, 18.504555], [5.817599, 2.855721, 2.145843], [5.802403, 2.860231, 10.294903], [5.782683, 2.844148, 18.469262], [2.893608, 0.016105, 6.147136], [2.886187, 0.022585, 14.349606], [5.805172, 2.931754, 6.129831], [5.801563, 2.94494, 14.330951], [5.79324, 2.997976, 22.485154], [1.18752, 1.709308, 24.355009], [1.214185, 1.676577, 32.682364], [1.231721, 1.663293, 41.000207], [4.110503, 1.214546, 24.840938], [4.117685, 1.223568, 33.253032], [4.126573, 1.232445, 41.548955], [4.17073, 1.284805, 0.116165], [1.697595, 4.605924, 24.382914], [1.670917, 4.580076, 32.682364], [1.672162, 4.57871, 40.990293], [4.611235, 4.094873, 24.847719], [4.574417, 4.127068, 33.253032], [4.575735, 4.128347, 41.544741], [4.60336, 4.136747, 0.288677], [0.369456, -0.106052, 26.708227], [0.380405, 0.051142, 35.046498], [0.369494, -0.1045, 43.353184], [2.559778, 3.059826, 26.704713], [2.504697, 2.954641, 35.046498], [2.548955, 3.051219, 43.359005], [1.23347, 1.662434, 29.061696], [1.214185, 1.676577, 37.410632], [1.21707, 1.678858, 45.680952], [4.128503, 1.229701, 28.550424], [4.117685, 1.223568, 36.839963], [4.12121, 1.228735, 45.230698], [1.686692, 4.58863, 29.065653], [1.670917, 4.580076, 37.410632], [1.699449, 4.609591, 45.663747], [4.584139, 4.121541, 28.521174], [4.574417, 4.127068, 36.839963], [4.587039, 4.118797, 45.156505], [5.510137, 5.690378, 22.558048], [5.435501, 5.68628, 30.878056], [5.408197, 5.752504, 39.204097], [5.483774, 5.601557, 47.505827], [3.281194, 2.946256, 30.882387], [3.283905, 2.849003, 39.204097], [3.247052, 3.106507, 47.510791], [5.791124, 5.83104, 24.627291], [5.797801, 5.805323, 32.967698], [5.78776, 5.831133, 41.273446], [2.881045, 2.8569, 24.617439], [2.894301, 2.901822, 32.967698], [2.895633, 2.892613, 41.270138], [2.910332, 2.906128, -0.003993], [5.783461, 5.83156, 28.797105], [5.797801, 5.805323, 37.125298], [5.79718, 5.837791, 45.42202], [2.895563, 2.875794, 28.807473], [2.894301, 2.901822, 37.125298], [2.873299, 2.870878, 45.432197], [2.838792, 5.59937, 26.709616], [2.910895, 5.714011, 35.046498], [2.858284, 5.627289, 43.367168], [5.752829, 2.978162, 26.686513], [5.781207, 2.81051, 35.046498], [5.752022, 2.979753, 43.363441], [2.840141, -0.12066, 22.555559], [2.856934, -0.000297, 30.868337], [2.877707, 0.089635, 39.204097], [2.871827, -0.108389, 47.49798], [-0.012702, 3.037105, 30.876181], [0.007395, 2.993134, 39.204097], [-0.084174, 3.07966, 47.560681]]}}, "run_times": ["r²SCAN relaxation of a strained layer in the DFT code, 4 runs (20 atoms): 34 to 96 s each on 16 vCPUs (AMD EPYC, Intel Xeon).", "r²SCAN bands and permittivity of a strained layer in the DFT code, 2 runs (20 atoms): 80 to 102 s each on 16 vCPUs (AMD EPYC, Intel Xeon).", "r²SCAN, HSE06, dielectric-dependent hybrid and spin–orbit levels of a strained layer in the DFT code, 2 runs (20 atoms): 182 to 238 s each on 16 vCPUs (AMD EPYC, Intel Xeon).", "r²SCAN relaxation of the superlattice (120 atoms): 316 s on 16 vCPUs (AMD EPYC)."]}